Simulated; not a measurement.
{"reaction": "[CoF₂(H₂O)₄]⁺ + F⁻ ⇌ [CoF₃(H₂O)₃] + H₂O", "what": "Binding of F⁻, to give Co(III) with 3 × fluoride, at a net charge of 0", "ligand": {"name": "fluoride", "as_a_neutral_molecule": "HF", "SMILES_without_its_movable_protons,_and_with_its_donors_numbered": "[F-:1]"}, "about": "An equilibrium in water at 25 °C and infinite dilution, of the sort that decides what wet etches, cleans and polishes dissolve and keep in solution. A complex here has one central atom, and is given in its lowest form found, with whatever number of bound waters that has. Ions and ligands are crossed to fill series, so many of these species would really precipitate, polymerise or react further, or form too slowly to be seen, and none of that is considered.", "series": ["Binding of F⁻, to give M(III) with 3 × fluoride, at a net charge of 0", "Binding of L, with a charge of −1, to give Co(III) with 3 × L, at a net charge of 0", "Binding of F⁻, to give Co(III) with n × fluoride, at a net charge of +3 − n"], "method": {"solvent": "There are two models of the water, both inside a continuum. The fuller one gives each solute 12 explicit outer waters, beyond any that are bound to its centre. The other has no outer waters. The continuum has no hydrogen bonds, and hydrates small or highly charged ions too weakly, so without outer waters a reaction that neutralises charge is often too favourable by many powers of ten.", "structures": "The learned potential OrbMol-v2, with a cheap continuum and corrections from DFT, searched the number of bound waters, the donors, the protons' places, the shape and the conformation. The lowest forms were then relaxed in B3LYP-D4 by PySCF, in C-PCM water with SMD's radii, with def2-SVP on H to F, def2-TZVP on heavier atoms (less the main groups' f functions), and diffuse functions on N, chalcogens and halogens. They were ranked by their free energy in ωB97M-V, the main method, less 8 kJ/mol for each bound water, which is our estimate of its gain from outer waters. The lowest was given outer waters, as were any close second and any likely form with one or two more bound waters, which may last only among outer ones. The lowest of those was then taken, by that method and the potential's vibrations, or by DFT's own where those were in doubt. It's used in every method. The model with no outer waters uses the form from which that cluster was begun, which needn't be its own lowest. Except under its clusters, a species is described below as it is with no outer waters.", "outer_waters": "The learned potential searched about 250 arrangements of the outer waters on that form, and B3LYP-D4 relaxed the whole of the likeliest cluster in which the solute keeps its protons and ligands. Its vibrations are from one-sided differences of DFT's forces, less the potential's estimate of their anharmonic error. A solute X has the chemical potential of X(H₂O)₁₂, less that of (H₂O)₁₂ at a twelfth of the liquid's concentration. One minimum so stands for the liquid's many arrangements. Bound waters may come off as it relaxes, which leaves more than 12 outer ones, and those further ones are subtracted at water's own chemical potential. The solute's conformation isn't searched again among the waters, so it may keep an inner hydrogen bond that they would really open. A free ligand, or an ion with only water's ligands, usually has the mean of two or three independent searches. Any CCSD(T) value with outer waters is ωB97M-V's, plus what CCSD(T) changes in the reaction without them, in which each proton is for this counted as H₃O⁺ less H₂O. There is none if a species has another form among the waters.", "free_energies": "All methods share the terms for nuclear motion: a rigid rotor with B3LYP-D4's unscaled harmonic vibrations, from differences of its forces, with Grimme's free-rotor entropy for modes under about 100 cm⁻¹. Small imaginary wavenumbers, which waters' nearly free turns often give, count as real. The terms include the spin's multiplicity and the symmetry number, which for a complex and its clusters is that of its donors on the nearest ideal polyhedron, halved if it's chiral and its ligand isn't. A linear complex has the whole molecule's, if that is larger. Other forms, conformers and orbital degeneracy aren't counted. Solutes are at 1 mol/L, and water is the pure liquid.", "stand_ins": "So it searched again, with a closed-shell element standing in for the centre, for the forms of [CoF₂(H₂O)₄]⁺, and for the forms of [CoF₃(H₂O)₃]. DFT relaxed both results with the real element, and the second was taken if it was clearly lower or a new form.", "energies": "Final energies are single points by PySCF, in the def2-TZVPD basis with density fitting, in SMD's continuum of water at 25 °C, with SMD18's radii for Br and I and at least 2 Å for each metal. Elements past Kr have def2's scalar-relativistic core potentials, and there is no other relativity, no spin–orbit coupling and no counterpoise correction. The second continuum is C-PCM, with 1.2 times the van der Waals radii (1.32 Å for H, and at least 2.4 Å for metals) and no surface tensions. The values in a vacuum are on the same structures. There most ions with two or more negative charges don't bind their last electrons, which only the basis holds in. CCSD(T) is a composite estimate of its basis limit in a vacuum, with ωB97M-V's solvation energy added: Hartree–Fock in quadruple zeta, MP2's correlation extrapolated from triple and quadruple zeta (both by PySCF), and Psi4's DLPNO-CCSD(T) less its local MP2 in triple zeta, with its normal cut-offs, but for a tight one on pairs and looser ones on triples. The bases are jun-cc-pV(n+d)Z for H, B to F and Al to Cl, cc-pwCVnZ for the d block, and aug-cc-pwCVnZ less its highest diffuse shell for the heavier p block, with core potentials from Cu on. The d block's outer cores and the heavier p block's d shells are correlated, and other cores are frozen. On 14 small reactions of ours, the local approximation was 0.014 eV (0.6% of their mean size) from canonical CCSD(T) on average, and at most 0.04 eV (3%), and bound every complex a little too weakly.", "water": "With outer waters, a water molecule's chemical potential is the step from (H₂O)₁₂ to (H₂O)₁₃, by the means of about 16 searches of each. Without them, it's that of one molecule in the continuum, at 55.34 mol/L.", "properties": "Charges, spins and Wiberg's bond orders are of ωB97M-V's orbitals in SMD, in intrinsic atomic orbitals that are built on the free atoms' Hartree–Fock orbitals. The frontier levels are that calculation's too, where the lowest empty one is often a diffuse state, and the dipole is about the centre of mass.", "tests": "Of 464 species that were searched again with twice the starts, 13 came out over 14 kJ/mol lower with outer waters, which is 2.5 powers of ten in a constant, and 13 as much higher. The largest fall was 25 kJ/mol. Of 925 searches of outer waters on ions that had several, 1 ended over 25 kJ/mol above their middle one, or the lower of two. Such a stray is left out, but wouldn't be noticed in a complex with a ligand, which nearly always has only one. In 189 reactions with no outer waters, ωB97M-V/def2-QZVPPD was 2.9 kJ/mol from the main method on average (4.2% of their free energies' mean size). In 189 reactions with no outer waters, ωB97M-V by Psi4 was 0.9 kJ/mol from the main method on average (1.3% of their free energies' mean size).", "runs": "The runs below include those on rival forms, whose warnings needn't apply to the forms that are used."}, "results": [{"model": "with 12 outer waters", "equation": "[CoF₂(H₂O)₄]⁺ + F⁻ ⇌ [CoF₃(H₂O)₃] + H₂O", "known_error": "Against 553 binding constants that were measured, or follow from measured constants, ωB97M-V's values with 12 outer waters were 2.5 powers of ten off on average (50% of their mean size), with a mean error of +1.8. The other methods' average misses were: PBE0-D3(BJ) 3.3, r²SCAN-D4 2.9, CCSD(T) 2.5 (on 131). Between like-charged cases that differ only in the ion or the ligand, the 2741 changes were off by 67% of their measured mean size, and 92% of the 1754 of a power of ten or more had the right sign. Within one oxidation state, the 2708 changes were off by 67% of their measured mean size, and 92% of the 1736 of a power of ten or more had the right sign. The check of ωB97M-V, whose marks were 2 powers of ten, 50% and 85%, was missed. For the 270 with a ligand that we class, like this one, as binding by one donor, the mean error was +0.3, with a standard deviation of 1.9. For the 47 with this case's charges, the mean error was +0.0, with a standard deviation of 2.1. For the 2 with this ion, the mean error was +4.0. For the 44 with this ligand, the mean error was +0.1, with a standard deviation of 1.5.", "scatter": "Independent searches of one solute's outer waters scatter by about 6 kJ/mol, which here is a standard deviation of about 1.5 in the value.", "log₁₀ K of binding": {"ωB97M-V": 2.3, "PBE0-D3(BJ)": 1.6, "r²SCAN-D4": 2.0, "CCSD(T)": 3.6}, "agreement": "The 4 methods agree in sign, and span 2.0, or 87% of ωB97M-V's value. They share the structures and the model of the water, whose errors aren't in that spread."}, {"model": "with no outer waters", "equation": "[CoF₂(H₂O)₄]⁺ + F⁻ ⇌ [CoF₃(H₂O)₃] + H₂O", "known_error": "Against 553 binding constants that were measured, or follow from measured constants, ωB97M-V's values with no outer waters were 9.3 powers of ten off on average (185% of their mean size), with a mean error of +9.3. The other methods' average misses were: PBE0-D3(BJ) 10.0, r²SCAN-D4 10.1, LC-ωPBE-D3(BJ) 10.4, CCSD(T) 9.1 (on 188). Between like-charged cases that differ only in the ion or the ligand, the 2741 changes were off by 121% of their measured mean size, and 93% of the 1754 of a power of ten or more had the right sign. Within one oxidation state, the 2708 changes were off by 120% of their measured mean size, and 93% of the 1736 of a power of ten or more had the right sign. The check of ωB97M-V, whose marks were 2 powers of ten, 50% and 85%, was missed. For the 270 with a ligand that we class, like this one, as binding by one donor, the mean error was +6.9, with a standard deviation of 5.1. For the 47 with this case's charges, the mean error was +7.4, with a standard deviation of 4.2. For the 2 with this ion, the mean error was +27.5. For the 44 with this ligand, the mean error was +14.4, with a standard deviation of 3.7.", "log₁₀ K of binding": {"ωB97M-V": 15.8, "PBE0-D3(BJ)": 15.6, "r²SCAN-D4": 16.9, "LC-ωPBE-D3(BJ)": 14.9, "CCSD(T)": 17.1}, "agreement": "The 5 methods agree in sign, and span 2.2, or 14% of ωB97M-V's value. They share the structures and the model of the water, whose errors aren't in that spread.", "in_another_continuum": {"ωB97M-V in C-PCM": 18.1}}], "free_energy's_parts_kJ_per_mol": {"ωB97M-V energy in a vacuum": -629.6, "ωB97M-V SMD solvation": 546.4, "B3LYP-D4 nuclear motion, with spin and symmetry": -7.2, "total with no outer waters": -90.3, "ωB97M-V change to the model with outer waters": 77.3, "total with 12 outer waters": -13.0}, "species": [{"species": "[CoF₂(H₂O)₄]⁺", "spin": "singlet", "spins_tried": ["singlet", "quintet"], "coordination_number": 6, "shape": "octahedral", "opposite_each_other": ["F and F", "H₂O and H₂O", "H₂O and H₂O"], "bonds_to_the_centre": [{"donor": "F", "B3LYP-D4_lengths_Å": [1.83, 1.831], "ωB97M-V_bond_orders": [0.4, 0.4]}, {"donor": "H₂O", "B3LYP-D4_lengths_Å": [1.92, 1.921, 1.926, 1.927], "ωB97M-V_bond_orders": [0.34, 0.34, 0.34, 0.34]}], "ωB97M-V_charges_e": {"Co": 1.57, "F, on average": -0.71, "H₂O, on average": 0.21}, "most_positive_proton": {"on": "O", "ωB97M-V_charge_e": 0.451, "B3LYP-D4_bond_length_Å": 0.975}, "ωB97M-V_levels_eV": {"highest filled": -11.761, "lowest empty": -0.747}, "ωB97M-V_dipole_D": 5.05, "ωB97M-V_SMD_solvation_energy_kJ_per_mol": -371.1, "CCSD_T1_diagnostic": 0.025, "B3LYP-D4_zero_point_energy_kJ_per_mol": 283.2, "symmetry_number": 8, "searched": {"relaxations by the learned potential": 792, "constitutions ranked by DFT": 24, "forms that DFT began to relax": 24}, "other_forms": [{"form": "[CoF₂(H₂O)₄]⁺", "spin": "quintet", "shape": "octahedral", "donors": {"F": 2, "H₂O": 4}, "free_energy_above_it_with_no_outer_waters_kJ_per_mol": {"ωB97M-V": -7.5, "PBE0-D3(BJ)": -47.5, "r²SCAN-D4": -16.8, "LC-ωPBE-D3(BJ)": -13.7}}], "forms_compared_with_outer_waters": {"about": "Each is from its own search, and as DFT left it. Their free energies are by ωB97M-V and the learned potential's vibrations, and are unsure by about 10 kJ/mol. ", "forms": [{"form": "[CoF₂(H₂O)₄]⁺", "spin": "singlet", "shape": "octahedral", "donors": {"F": 2, "H₂O": 4}, "free_energy_kJ_per_mol": 0}, {"form": "[CoF₂(H₂O)₄]⁺", "spin": "quintet", "shape": "octahedral", "donors": {"F": 2, "H₂O": 4}, "free_energy_kJ_per_mol": 22}]}, "its_clusters_with_outer_waters": [{"hydrogen_bonds_given_to_the_outer_waters": 7, "hydrogen_bonds_taken_from_them": 3, "ωB97M-V_charge_on_them_e": 0.49, "B3LYP-D4_bonds_to_the_centre_Å": {"F": [1.843, 1.869], "H₂O": [1.912, 1.914, 1.928, 1.93]}, "ωB97M-V_chemical_potential_less_that_with_no_outer_waters_kJ_per_mol": -57.3}]}, {"species": "F⁻", "spin": "singlet", "ωB97M-V_most_negative_donor's_charge_e": -1.0, "ωB97M-V_levels_eV": {"highest filled": -10.196, "lowest empty": 3.901}, "ωB97M-V_dipole_D": 0.0, "ωB97M-V_SMD_solvation_energy_kJ_per_mol": -358.7, "CCSD_T1_diagnostic": 0.0207, "B3LYP-D4_zero_point_energy_kJ_per_mol": 0.0, "symmetry_number": 1, "its_clusters_with_outer_waters": [{"hydrogen_bonds_given_to_the_outer_waters": 0, "hydrogen_bonds_taken_from_them": 5, "ωB97M-V_charge_on_them_e": -0.36, "ωB97M-V_chemical_potential_less_that_with_no_outer_waters_kJ_per_mol": -73.5}, {"hydrogen_bonds_given_to_the_outer_waters": 0, "hydrogen_bonds_taken_from_them": 4, "ωB97M-V_charge_on_them_e": -0.35, "ωB97M-V_chemical_potential_less_that_with_no_outer_waters_kJ_per_mol": -68.4}, {"hydrogen_bonds_given_to_the_outer_waters": 0, "hydrogen_bonds_taken_from_them": 4, "ωB97M-V_charge_on_them_e": -0.33, "ωB97M-V_chemical_potential_less_that_with_no_outer_waters_kJ_per_mol": -70.5}]}, {"species": "[CoF₃(H₂O)₃]", "spin": "singlet", "spins_tried": ["singlet", "quintet"], "coordination_number": 6, "shape": "octahedral", "opposite_each_other": ["F and F", "F and H₂O", "H₂O and H₂O"], "bonds_to_the_centre": [{"donor": "F", "B3LYP-D4_lengths_Å": [1.824, 1.841, 1.845], "ωB97M-V_bond_orders": [0.44, 0.39, 0.38]}, {"donor": "H₂O", "B3LYP-D4_lengths_Å": [1.931, 1.932, 1.957], "ωB97M-V_bond_orders": [0.33, 0.33, 0.28]}], "ωB97M-V_charges_e": {"Co": 1.59, "F, on average": -0.72, "H₂O, on average": 0.19}, "most_positive_proton": {"on": "O", "ωB97M-V_charge_e": 0.445, "B3LYP-D4_bond_length_Å": 0.975}, "ωB97M-V_levels_eV": {"highest filled": -11.279, "lowest empty": -0.17}, "ωB97M-V_dipole_D": 5.68, "ωB97M-V_SMD_solvation_energy_kJ_per_mol": -152.5, "CCSD_T1_diagnostic": 0.0259, "B3LYP-D4_zero_point_energy_kJ_per_mol": 220.5, "symmetry_number": 2, "searched": {"relaxations by the learned potential": 1046, "constitutions ranked by DFT": 31, "forms that DFT began to relax": 36}, "other_forms": [{"form": "[CoF₃(H₂O)₃]", "spin": "quintet", "shape": "octahedral", "donors": {"F": 3, "H₂O": 3}, "free_energy_above_it_with_no_outer_waters_kJ_per_mol": {"ωB97M-V": -12.1, "PBE0-D3(BJ)": -53.0, "r²SCAN-D4": -19.1, "LC-ωPBE-D3(BJ)": -19.8}}, {"form": "[CoF₃(H₂O)₂]", "spin": "quintet", "shape": "trigonal bipyramidal", "donors": {"F": 3, "H₂O": 2}, "free_energy_above_it_with_no_outer_waters_kJ_per_mol": {"ωB97M-V": 2.4, "PBE0-D3(BJ)": -44.5, "r²SCAN-D4": -5.6, "LC-ωPBE-D3(BJ)": -13.6}}], "B3LYP-D4_harmonic_wavenumbers_cm⁻¹": "140 152 165 180 198 205 208 224 229 263 269 271 408 422 480 495 547 551 624 676 684 743 768 796 1566 1584 1596 3694 3699 3715 3763 3767 3787", "B3LYP-D4_atoms_Å": "Co 0.000 0.000 0.000; F 1.380 -1.038 0.588; F -1.009 -1.480 -0.441; F 0.916 1.543 0.414; O -0.807 -0.020 1.754; O -1.464 1.108 -0.678; O 0.782 0.028 -1.766; H -0.119 -0.099 2.440; H -1.346 -0.830 1.831; H -2.252 0.553 -0.816; H -1.730 1.797 -0.044; H 1.422 -0.704 -1.836; H 1.315 0.841 -1.847", "forms_compared_with_outer_waters": {"about": "Each is from its own search, and as DFT left it. Their free energies are by ωB97M-V and the learned potential's vibrations, and are unsure by about 10 kJ/mol. ", "forms": [{"form": "[CoF₃(H₂O)₃]", "spin": "singlet", "shape": "octahedral", "donors": {"F": 3, "H₂O": 3}, "free_energy_kJ_per_mol": 0}, {"form": "[CoF₃(H₂O)₃]", "spin": "quintet", "shape": "octahedral", "donors": {"F": 3, "H₂O": 3}, "free_energy_kJ_per_mol": 10}]}, "its_clusters_with_outer_waters": [{"hydrogen_bonds_given_to_the_outer_waters": 6, "hydrogen_bonds_taken_from_them": 6, "ωB97M-V_charge_on_them_e": 0.21, "B3LYP-D4_bonds_to_the_centre_Å": {"F": [1.861, 1.869, 1.878], "H₂O": [1.907, 1.92, 1.938]}, "ωB97M-V_chemical_potential_less_that_with_no_outer_waters_kJ_per_mol": -59.9}], "the_first_cluster's_B3LYP-D4_atoms_Å": "Co 0.000 0.000 0.000; F 1.495 -0.915 0.676; F -0.734 -1.618 -0.556; F 0.753 1.621 0.547; O -0.878 -0.135 1.703; O -1.480 0.964 -0.718; O 0.833 0.154 -1.743; H -0.425 -0.804 2.274; H -1.846 -0.419 1.630; H -2.279 0.385 -0.894; H -1.818 1.712 -0.125; H 1.695 -0.348 -1.766; H 1.058 1.109 -1.920; O -0.959 -3.621 1.256; H -0.380 -3.277 1.966; H -0.908 -2.918 0.569; O -2.480 2.900 0.740; H -1.846 3.016 1.485; H -3.295 2.504 1.124; O -4.776 1.553 1.524; H -5.318 1.784 2.294; H -4.387 0.665 1.714; O -5.697 1.298 -1.094; H -5.497 1.432 -0.137; H -6.603 0.956 -1.117; O -3.405 -0.805 1.522; H -3.523 -1.726 1.867; H -3.532 -0.861 0.544; O 3.034 -1.350 -1.425; H 2.687 -1.319 -0.504; H 3.870 -0.860 -1.402; O -3.423 -3.383 2.389; H -4.050 -3.964 1.933; H -2.544 -3.557 1.960; O 1.382 2.786 -1.763; H 0.667 3.333 -2.125; H 1.147 2.645 -0.819; O -3.642 -0.505 -1.148; H -3.410 -1.097 -1.897; H -4.435 0.040 -1.361; O -0.347 3.080 2.494; H -0.440 2.549 3.300; H 0.116 2.489 1.854; O -2.141 -2.100 -2.801; H -2.302 -3.055 -2.841; H -1.541 -1.973 -2.031; O 0.678 -2.023 2.907; H 1.268 -1.706 2.185; H 1.160 -1.899 3.738"}], "run_times": ["a search by a learned potential (OrbMol-v2, with a cheap continuum), with single points by B3LYP-D4 in C-PCM water in PySCF, 7 runs (3 to 15 atoms): 18 to 151 s each on 8 vCPUs (AMD EPYC, Intel Xeon).", "relaxation of the likeliest forms by B3LYP-D4 in C-PCM water, in PySCF, 11 runs (13 to 16 atoms): 135 to 881 s each on 8 vCPUs (AMD EPYC, Intel Xeon).", "a search by a learned potential (OrbMol-v2, with a cheap continuum), with single points and forces by B3LYP-D4 in C-PCM water in PySCF, 4 runs (13 to 16 atoms): 110 to 171 s each on 8 vCPUs (Intel Xeon).", "a search by a learned potential (OrbMol-v2, with a cheap continuum and a closed-shell stand-in for the centre), with single points and forces by B3LYP-D4 in C-PCM water in PySCF, 2 runs (13 to 15 atoms): 188 to 453 s each on 8 vCPUs (Intel Xeon).", "relaxation of the likeliest forms by B3LYP-D4 in C-PCM water, in PySCF, 2 runs (3 to 10 atoms): 17 to 209 s each on 4 vCPUs (AMD EPYC).", "vibrations by B3LYP-D4 in C-PCM water, in PySCF, 2 runs (3 to 10 atoms): 5 to 316 s each on 4 vCPUs (AMD EPYC).", "def2-TZVPD single points in PySCF, in four functionals in SMD water, and in ωB97M-V also in C-PCM and a vacuum, 22 runs (1 to 15 atoms): 8 to 593 s each on 4 vCPUs (AMD EPYC, Intel Xeon).", "vibrations by B3LYP-D4 in C-PCM water, in PySCF, 6 runs (13 to 15 atoms): 136 to 208 s each on 16 vCPUs (AMD EPYC, Intel Xeon).", "a search of outer waters by a learned potential (OrbMol-v2, with a cheap continuum), 7 runs (37 to 51 atoms): 409 to 1,031 s each on 32 vCPUs (AMD EPYC, Intel Xeon).", "relaxation with outer waters by B3LYP-D4 in C-PCM water, in PySCF, 7 runs (37 to 51 atoms): 219 to 1,068 s each on 16 vCPUs (AMD EPYC, Intel Xeon).", "def2-TZVPD single points in PySCF, in three functionals in SMD water, 4 runs (49 to 51 atoms): 1,201 to 1,685 s each on 16 vCPUs (AMD EPYC, Intel Xeon).", "vibrations with outer waters by B3LYP-D4 in C-PCM water, in PySCF, 7 runs (37 to 51 atoms): 590 to 1,674 s each on 32 vCPUs (AMD EPYC).", "single point by B3LYP-D4 in C-PCM water, in PySCF (1 atoms): 10 s on 4 vCPUs (AMD EPYC).", "def2-TZVPD single points in PySCF, in three functionals in SMD water, 3 runs (37 atoms): 510 to 528 s each on 8 vCPUs (AMD EPYC)."]}